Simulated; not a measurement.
{"formula": "FrLuMnSe3", "space_group": "Cmcm", "property": "refractive index and optical absorption", "method": {"name": "r²SCAN+rVV10 by independent particles, moved to HSE06's gap, without excitons, local fields, phonons or spin–orbit coupling", "program": "dft", "known_error": "We have no test on magnets, and in our tests on 54 other crystals with direct gaps over 1.2 eV, it missed the refractive index measured below the gap by 3% on average."}, "notes": ["In a magnet one shift for all transitions is crude, and those within an ion's own shell, which colour many such crystals, are missing.", "Spin–orbit coupling, which is left out, narrows the band gap by an estimated 0.07 eV, and may move the onsets by as much.", "The onsets share the error of HSE06's gap. In our tests on eight chalcogenides of divalent manganese, HSE06 missed the measured gap by 0.3 eV on average, and was about 1 eV too narrow in the one oxide.", "The remaining notes are on the crystal's structure and ground state.", "Nearly all the compounds of Fr from which the hull is built are copies of like elements' compounds, so a missing competing phase is likelier than usual.", "Without a U, the gap in r²SCAN+rVV10 of a compound with moments on an open d shell can be several times too narrow.", "r²SCAN+rVV10 can choose the wrong magnetic order, or give one to a crystal that really has none."], "structure": {"cell": {"a": 4.109, "b": 16.135, "c": 10.84}, "sites": [["Fr", "4c", 0, 0.2598, 0.25], ["Lu", "4a", 0, 0, 0], ["Mn", "4c", 0, 0.5407, 0.25], ["Se", "4c", 0, 0.9487, 0.25], ["Se", "8f", 0, 0.3847, 0.5503]], "relaxed_in": "r²SCAN+rVV10", "starting_structure": "a guess, made by putting other elements into another crystal's structure, with its cell estimated from like compounds, by learned potentials and a fit to DFT's volumes"}, "values": {"refractive_index_at_long_wavelengths": 2.29, "electronic_permittivity": 5.24, "refractive_index_at_589_nm": 2.42, "refractive_index_at_589_nm_by_polarisation": {"along a": 2.47, "along b": 2.28, "along c": 2.51}, "birefringence_at_long_wavelengths": 0.162, "birefringence_at_589_nm": 0.23, "abbe_number": 12, "onset_of_direct_absorption_at_1_per_μm_eV": 3.25, "onset_above_band_gap_eV": 0.19, "onset_of_direct_absorption_at_10_per_μm_eV": 3.33, "direct_absorption_at_589_nm_per_μm": 0, "efficiency_of_an_ideal_solar_cell_0.5_μm_thick_by_direct_absorption_percent": 2.6}, "ground_state": {"method": "r²SCAN+rVV10", "program": "dft", "energy_above_hull_meV_per_atom": 0, "magnetic_order": "antiferromagnetic"}, "notes_on_the_results": {"notes": ["Every transition is moved up by 0.90 eV, which makes the least direct gap 3.10 eV, as in HSE06. The band gap in HSE06 is 3.06 eV, and without phonons nothing is absorbed between the two.", "The transition across r²SCAN+rVV10's least direct gap is forbidden or nearly so: its Kane energy 2|p|²/m is under 0.01 eV. The first transition at that point whose mean Kane energy is 1 eV or more lies 0.56 eV higher.", "Some polarisation reaches 1 per μm at 3.23 eV, and at 3.37 eV all of them do, a spread of 0.14 eV. By axis, it is first reached at 3.24 eV along a, 3.37 eV along b and 3.23 eV along c.", "Up to 10 eV, the mean ε₂, smoothed by 0.1 eV, has 5 peaks, of which the lowest in energy and the most prominent are 5.0 at 3.8 eV, 5.8 at 5.5 eV, 6.0 at 6.6 eV and 6.4 at 8.2 eV.", "Sunlight (AM1.5G) offers 1.5 mA/cm² above the band gap of 3.06 eV, of which a film 500 nm thick on a mirror, with no reflection at its front, absorbs 1.0. With only the radiative loss of a perfect absorber with that gap, a film's efficiency would be 2.6%."]}, "run_times": {"this_property": ["HSE06 single point with band energies (24 atoms, 6 k-points, bands at 3 k-points, spin-polarised): 43 s on 32 vCPUs (Intel Xeon).", "r²SCAN+rVV10 single point with independent-particle optics, 2 runs (24 atoms, 60 k-points, spin-polarised): 91 s (1 k-point for the optics, 85 empty bands) and 1.7 h (166 empty bands, k·p interpolation between the k-points) on 16 vCPUs.", "Together these used 28 vCPU-hours."]}}